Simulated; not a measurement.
{"formula": "AgBi4F13", "space_group": "I-4", "property": "point defect", "of": {"defect": "Sr on Ag's site"}, "method": {"name": "r²SCAN supercell at one k-point, searched from several starting structures in PBEsol, corrected for its size, and set against HSE06's band edges", "program": "VASP 6.6.1, with our DFT code for the band edges and the permittivity, and pydefect 0.10.1 for the correction"}, "notes": ["Charges from +1 to −1 were calculated, in a supercell of 72 atoms whose images lie 10.9 Å apart. There, at one mean-value k-point, away from Γ, VASP relaxed nine defect structures with PBEsol, and then, with r²SCAN, the best at each charge that the defect held. A relaxation stops, often at its first step in the second functional, once it is predicted to gain under 4 meV more in the first or 8 meV in the second, and that gain is counted. One that runs out of steps may have up to 50 meV left. The size correction (after Kumagai and Oba) uses a static permittivity of 20 to 36 by axis.", "Only the nearest neighbours are listed, so longer bonds may be left out. In such a compound of Bi, HSE06's gap may be too wide as well as too narrow, and the levels' depths err with it. The edges' error also passes into the formation energies of charged states, and of those with a shallow or localised carrier.", "The remaining notes are on the crystal's structure and ground state.", "r²SCAN puts Cu's and Ag's filled d levels too high, so such a compound's gap is typically 1 to 2 eV too narrow, and can close.", "With spin–orbit coupling a gap in r²SCAN is usually too narrow, so it needn't be nearer the real one than the gap without."], "caution": "Some of these results are doubtful; see the notes after them.", "structure": {"cell": {"a": 9.093, "c": 6.043}, "sites": [["Ag", "2a", 0, 0, 0], ["Bi", "8g", 0.0618, 0.2976, 0.5095], ["F", "2c", 0, 0.5, 0.25], ["F", "8g", 0.0665, 0.3588, 0.8935], ["F", "8g", 0.0834, 0.8588, 0.6871], ["F", "8g", 0.1204, 0.7704, 0.2765]], "relaxed_in": "r²SCAN", "starting_structure": "a guess, made by putting other elements into another crystal's structure, and relaxing or resizing it with learned potentials"}, "values": {"host_band_gap_eV": 5.66, "stable_charges": [1, 0], "further_charges_may_be_stable": true, "transition_levels": [{"charges": "+1/0", "above_valence_band_eV": 4.25, "below_conduction_band_eV": 1.41, "kind": "electron localised at the defect"}], "formation_energy_with_fermi_level_at_valence_band_top_eV": {"+1": -2.18, "0": 2.07}, "formation_energy_with_fermi_level_in_mid_gap_eV": 0.65, "growth_for_these_energies": {"favours_the_defect": "most", "chemical_potentials_from_elements_at_0_K_eV": {"Sr": -7.82, "Ag": -0.02}, "in_equilibrium_with": ["solid BiF₃ from the Materials Project", "solid Ag₂F from the Materials Project", "solid Sr₄Bi₃F₁₇ (structure by analogy)"]}, "unpaired_electrons": {"+1": 0, "0": 1}, "capture_of_a_carrier": {"charge_before": 0, "captures": "hole", "zero_phonon_line_eV": 4.25, "relaxation_energy_eV": 1.94, "mean_phonon_energy_meV": 30, "huang_rhys_factor": 64.9, "classical_barrier_to_nonradiative_capture_eV": 0.69, "emission_peak_if_radiative_eV": 2.31, "emission_width_at_300_K_eV": 0.79}}, "ground_state": {"method": "r²SCAN", "program": "our DFT code", "energy_above_hull_meV_per_atom": 0, "magnetic_order": "none"}, "notes_on_the_results": {"notes": ["Aligned by the mean electrostatic potential, HSE06's valence-band top lies 1.07 eV below r²SCAN's, and its conduction-band bottom 0.41 eV above r²SCAN's, whose gap is 4.19 eV with the supercell's settings. These values leave out spin–orbit coupling, which narrows the ground state's gap by 0.84 eV. Unless it is said below, a deep level stays put while those edges move, so its depth changes by that edge's shift.", "At the level (+1/0) the electron is localised on a single Bi (one with 6 F neighbours). Its energy is taken from the orbital that it fills, in the distorted cell with that orbital empty, since r²SCAN would spread it out, and moves with the conduction-band bottom from r²SCAN to HSE06. It isn't known whether the defect can turn negative, since no starting structure put a second electron into the first one's distortion.", "At a charge of +1, it has 8 F at 2.45 to 2.71 Å, where Ag had 8 F at 2.41 to 2.89 Å. At a charge of 0 the defect has the localised electron. 74% of its orbital is on one Bi. The Bi's 6 bonds to F, of 2.26 to 2.42 Å, change by between −0.03 and +0.83 Å. The Bi moves 0.62 Å relative to those neighbours.", "At a charge of 0 the defect can capture a hole from the valence-band top, which frees 4.25 eV. The atoms then move, by 9.4 amu^½ Å in mass-weighted distance, and give 1.94 eV to phonons, so the emission peaks at 2.31 eV. Of that relaxation, 0.50 eV is the correction for the cell's size, mostly for the ions' polarisation beyond it. The motion and its forces are only those within the cell. By the forces that set off that motion, the phonons' mean energy is 30 meV, and so the Huang–Rhys factor is 65. That makes the band 0.57 eV wide at half its height in the cold, and 0.79 eV at 300 K. The two states' parabolas cross 0.69 eV up, which is the classical barrier to capture without light. Any error in HSE06's gap passes into these energies. Stiff modes rule the phonons' mean energy, so the Huang–Rhys factor is a lower bound. The hole is taken from its band's edge, though by this method it first traps itself in this crystal, by 1.34 eV, which would lower the zero-phonon line by as much. In our tests in GaN, this method's emission peaks were 0.15 to 0.9 eV too low.", "At a charge of −1 the extra electrons spread widely from each of the search's usual starting structures that settled in PBEsol, whose conduction band lies too low. A DX centre isn't ruled out.", "By this method an electron also traps itself in the perfect crystal, by 1.21 eV, so no more than the rest of its depth binds it to the defect.", "F₂ is taken as no richer than at 1000 K and 1 bar, and all else is at 0 K. With the Fermi level less than 2.18 eV above the valence-band top its energy is below zero, so it would form until it had pushed the Fermi level back."], "on_the_method": {"known_error": "Twenty donors' levels were 0.15 eV from measured ones on average, but the seven deeper than 0.1 eV were 0.4 off and the worst 1.4; formation energies were 0.5 eV off for Schottky and Frenkel pairs, nearly all in halides, and a like calculation of neutral oxygen vacancies was 0.8 eV off."}}, "run_times": {"this_property": ["Our DFT code, r²SCAN single point (18 atoms, 45 k-points): 11 s on 4 vCPUs (AMD EPYC).", "Our DFT code, HSE06 single point with band energies (18 atoms, 3×3×3 k-mesh, bands at 3 k-points): 54 s on 16 vCPUs (AMD EPYC).", "Our DFT code, r²SCAN single point with band energies (18 atoms, 5×5×5 k-mesh, bands at 4 k-points): 29 s on 4 vCPUs (Intel Xeon).", "Our DFT code, r²SCAN DFPT Γ-point phonons, permittivity and Born charges with their ground state (18 atoms, 45 k-points, further k-points of its own for the field's response): 49 s on 16 vCPUs (AMD EPYC).", "pydefect, finite-size charge corrections, 16 runs: 2 to 3 s each on 4 vCPUs, summing to 37 s.", "Its runs, timed or not, include those on the perfect crystal, and any on an element, but not those behind its hull of competing phases."]}}